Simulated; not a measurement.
{"formula": "Ba2SrPuO6", "space_group": "P2_1/c", "property": "magnetic ground state among collinear orders", "method": {"name": "r²SCAN", "program": "dft", "known_error": "On compounds of Ce, Yb and the actinides in our tests, it told rightly whether a magnet has a net moment or is an antiferromagnet in 29 of 41, and gave moments to 30 of 43 that have no magnetic order."}, "notes": ["The moments are spins alone, and a site's is that within a sphere whose radius is about 0.4 of its atom's shortest bond.", "A label such as O1 counts that element's sites, in the structure's order.", "The values with spin–orbit coupling rest on a further run, with no atom moved and the spins started along c. All the others leave it out. A small change in an actinide's spin doesn't show that the coupling matters little.", "A partly filled 5f shell has several states in r²SCAN, and a calculation can end in one that is up to 0.1 eV per atom above the lowest, with another gap and another ranking of the magnetic orders.", "The moments on plutonium are the spins alone, without the orbital moment, which opposes the spin and is usually as large or larger. The real moments on plutonium, and their order, may be quite different, or they may vanish.", "r²SCAN puts the filled 5f levels of plutonium too high and the empty ones too low, so the real gap may be much wider than r²SCAN's, as it was by 1.5 to 2 eV in our tests of three dioxides.", "With spin–orbit coupling a gap in r²SCAN is usually too narrow, so it needn't be nearer the real one than the gap without."], "caution": "Some of these results are doubtful; see the notes after them.", "structure": {"cell": {"a": 6.227, "b": 6.258, "c": 10.734, "beta": 124.92}, "sites": [["Ba", "4e", 0.2558, 0.0329, 0.7497], ["Sr", "2a", 0, 0, 0], ["Pu", "2d", 0.5, 0, 0.5], ["O", "4e", 0.1885, 0.0285, 0.273], ["O", "4e", 0.2745, 0.6892, 0.0389], ["O", "4e", 0.3598, 0.2345, 0.0491]], "relaxed_in": "r²SCAN", "starting_structure": "a calculated one from the Alexandria database"}, "values": {"magnetic_order": "antiferromagnetic", "kind_of_order_is_decided_in_this_method": false, "net_moment_μB_per_formula_unit": 0.0, "site_moments_μB": {"Pu": [2.05, -2.05], "O1": [0.06, -0.06], "O2": [0.08, -0.08], "O3": [0.07, -0.07]}, "with_spin_orbit": {"sizes_of_spin_moments_μB": {"Pu": 1.86}}, "without_it_on_the_same_k_points": {"sizes_of_spin_moments_μB": {"Pu": 2.05}}, "list_of_orders": [{"order": "the ground state's order (spins opposed in 1/3 of the Pu–Pu pairs at 6.22 Å and 2/3 at 6.25 Å)", "energy_meV_per_magnetic_atom": -0.9}, {"order": "spins opposed in all of the Pu–Pu pairs at 6.22 Å and none at 6.25 Å", "energy_meV_per_magnetic_atom": -0.5}, {"order": "spins opposed in 2/3 of the Pu–Pu pairs at 6.22 Å and 1/3 at 6.25 Å", "energy_meV_per_magnetic_atom": -0.4}, {"order": "spins opposed in 1/3 of the Pu–Pu pairs at 6.22 Å and 1/3 at 6.25 Å", "energy_meV_per_magnetic_atom": -0.1}, {"order": "parallel spins", "energy_meV_per_magnetic_atom": 0}]}, "ground_state": {"method": "r²SCAN", "program": "dft", "energy_above_hull_meV_per_atom": 0}, "notes_on_the_results": {"notes": ["By their coarse meshes of k-points, the list's energies can be several meV off.", "The magnetic order is undecided, since the lowest states are too close to rank with confidence. One of them has a net moment of 2.0 μB per formula unit, and the values are for another. Spins are opposed in 1/3 of the Pu–Pu pairs at 6.22 Å and in 2/3 at 6.25 Å. The spins form alternating (100) layers, 5.1 Å apart. With its spins parallel, the net moment is 2.00 μB per formula unit, which counts the spin outside the spheres too.", "This is the lowest state found from nine collinear starts. The list's distances and energies, per Pu, are from rougher runs with fewer k-points, on the structure relaxed from parallel spins. With the full k-points, and relaxed only where that promised a gain, this state lies 0.9 meV per Pu below parallel spins. Relaxing this order promised next to no gain, so its structure is the one to which the parallel start relaxed. The gap depends on the order: in r²SCAN and on the same k-points, another state, with a net moment of 2.0 μB per formula unit, has a gap that is 0.07 eV narrower. The list leaves out further states, from +0.2 up.", "The ground state's band edges weren't searched for again with spin–orbit coupling, so its gap with that may be too wide."]}}